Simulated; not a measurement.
{"formula": "In2I2Br", "space_group": "P1", "property": "relaxed structure and formation energy", "method": {"name": "r²SCAN+rVV10", "program": "our DFT code"}, "notes": ["DFT took every step of the relaxation. No distortion of lower symmetry was looked for, except any that an order of spins or orbitals brings, so the crystal may be unstable against one.", "The values with spin–orbit coupling rest on a further run, with no atom moved. All the others leave it out. In our tests on six compounds, our DFT code and VASP differed by 0.01 eV per atom on average in the coupling's effect on the formation energy.", "The hull is built from a list of measured and predicted phases of these elements, in the same method. Most of those were relaxed by a learned potential and then loosely by DFT, which in a few left the potential's cell as it was.", "A label such as In1 counts that element's sites, in the structure's order.", "The formation energy is relative to fcc In, solid I₂ and solid Br₂.", "Our list of phases has no other structure of this formula, so none was compared.", "The gap of a halide in r²SCAN+rVV10 is typically 25 to 35% too narrow, by our tests."], "caution": "Some of these results are doubtful; see the notes after them.", "values": {"formation_energy_eV_per_atom": -0.593, "energy_above_hull_meV_per_atom": 73, "cohesive_energy_eV_per_atom": 2.53, "band_gap_eV": 1.53, "gap_is_direct": false, "least_direct_gap_eV": 1.59, "density_g_per_cm3": 4.66, "volume_Å3_per_atom": 40.14, "magnetic_order": "none", "formation_energy_with_spin_orbit_eV_per_atom": -0.581, "band_gap_with_spin_orbit_eV": 1.48, "least_direct_gap_with_spin_orbit_eV": 1.54, "dimensions_of_bonding": 3, "is_polar": true, "nearest_neighbours_Å": {"In–Br": 2.56, "In–I": 2.73}, "neighbours": {"In1": "2 Br at 2.56 and 2.59 Å and 2 I at 2.73 and 2.75 Å [InBr₂I₂, with angles of 98 to 131°]", "In2": "3 Br (1 at 3.23, 1 at 3.30 and 1 at 3.36 Å) and 4 I at 3.38 to 3.46 Å", "In3": "3 I (1 at 3.27, 1 at 3.31 and 1 at 3.39 Å) and 1 Br at 3.41 Å [InI₃Br, all to one side, with angles of 73 to 137°; 2 more Br at 3.74 to 3.85 Å]", "In4": "6 I at 3.23 to 3.71 Å", "I1": "4 In at 3.23 to 3.46 Å", "I2": "3 In (1 at 2.75, 1 at 3.60 and 1 at 3.63 Å)", "I3": "5 In at 3.31 to 3.39 Å", "I4": "3 In (1 at 2.73, 1 at 3.44 and 1 at 3.71 Å)", "Br1": "2 In at 2.56 and 3.36 Å (86° apart)", "Br2": "4 In (1 at 2.59 and 3 at 3.23 to 3.41 Å)"}, "lowest_mixture_of_other_formulas": [{"formula": "InI", "space_group": "Cmcm", "share_of_atoms": 0.4, "formation_energy_eV_per_atom": -0.522, "structure_is_from": "the Materials Project"}, {"formula": "In2I3", "space_group": "P2_12_12_1", "share_of_atoms": 0.333, "formation_energy_eV_per_atom": -0.566, "structure_is_by_analogy": true}, {"formula": "InBr3", "space_group": "C2/m", "share_of_atoms": 0.267, "formation_energy_eV_per_atom": -1.007, "structure_is_from": "the Materials Project"}], "energy_above_that_mixture_meV_per_atom": 73, "lower_form_from_a_second_start": {"space_group": "Cm", "cell": {"a": 18.492, "b": 4.335, "c": 9.339, "beta": 90.61}, "sites": [["In", "2a", 0, 0, 0], ["In", "2a", 0.1661, 0, 0.3985], ["In", "2a", 0.3752, 0, 0.478], ["In", "2a", 0.7445, 0, 0.9102], ["I", "2a", 0.1308, 0, 0.7758], ["I", "2a", 0.4118, 0, 0.773], ["I", "2a", 0.6143, 0, 0.1557], ["I", "2a", 0.977, 0, 0.4078], ["Br", "2a", 0.3185, 0, 0.2216], ["Br", "2a", 0.7793, 0, 0.5463]]}}, "structure": {"cell": {"a": 4.828, "b": 8.932, "c": 9.632, "alpha": 94.69, "beta": 104.11, "gamma": 90.12}, "sites": [["In", "1a", 0, 0, 0], ["In", "1a", 0.0129, 0.9259, 0.5802], ["In", "1a", 0.6052, 0.4485, 0.7487], ["In", "1a", 0.8634, 0.5137, 0.2717], ["I", "1a", -0.0025, 0.3075, 0.5389], ["I", "1a", 0.2711, 0.2766, 0.0731], ["I", "1a", 0.4585, 0.6746, 0.4751], ["I", "1a", 0.7656, 0.9172, 0.2134], ["Br", "1a", 0.1557, 0.7553, 0.8867], ["Br", "1a", 0.6029, 0.0714, 0.7826]], "relaxed_in": "r²SCAN+rVV10", "before_relaxation": {"source": "a calculated one from the Alexandria database", "space_group": "P1", "cell": {"a": 5.336, "b": 8.935, "c": 10.058, "alpha": 99.76, "beta": 104.51, "gamma": 91.12}, "sites": [["In", "1a", 0, 0, 0], ["In", "1a", 0.0602, 0.9397, 0.5764], ["In", "1a", 0.6531, 0.4926, 0.7286], ["In", "1a", 0.9392, 0.4932, 0.2943], ["I", "1a", 0.0559, 0.3201, 0.5579], ["I", "1a", 0.3297, 0.2566, 0.1218], ["I", "1a", 0.5048, 0.6887, 0.4645], ["I", "1a", 0.8112, 0.88, 0.1916], ["Br", "1a", 0.1766, 0.7742, 0.8596], ["Br", "1a", 0.6717, 0.0915, 0.7973]]}}, "notes_on_the_results": {"notes": ["The crystal's relaxation moved far from the starting structure.", "Through its 2 to 6 I and 0 to 3 Br, each In shares a face with 0 to 1 In, edges with 1 to 5 In, and corners with 5 to 7 In.", "Started from a learned potential's guess instead, DFT relaxes the crystal into another form, with space group Cm and 37.43 Å³ per atom, which is 8 meV per atom lower, and which the energy above the hull doesn't count.", "Neighbours in that form: In1 has 6 I at 3.22 to 3.84 Å. In2 has 4 I (2 at 3.27, 1 at 3.50 and 1 at 3.59 Å) and 3 Br (1 at 3.28 and 2 at 3.31 Å). In3 has 3 Br (1 at 2.60 and 2 at 2.88 Å) and 3 I (1 at 2.83 and 2 at 2.95 Å) [InBr₃I₃ octahedron, uneven bonds, angles 84 to 98°]. In4 has 3 I (2 at 3.26 and 1 at 3.34 Å) and 1 Br at 3.47 Å [InI₃Br, all to one side, with angles of 75, 78, 83 and 145°; 2 more Br at 3.87 Å]. I1 has 4 In (1 at 3.22, 2 at 3.26 and 1 at 3.59 Å). I2 has 3 In (1 at 2.83 and 2 at 3.43 Å). I3 has 5 In (2 at 3.27, 1 at 3.34 and 2 at 3.35 Å). I4 has 4 In (2 at 2.95, 1 at 3.50 and 1 at 3.84 Å, the nearest two 95° apart). Br1 has 2 In at 2.60 and 3.28 Å (83° apart). Br2 has 5 In (2 at 2.88, 2 at 3.31 and 1 at 3.47 Å, the nearest two 98° apart). The shortest In–In distance is 3.93 Å.", "The other values and the later notes are of the crystal, and not of that form.", "No moments survive from a start with parallel spins.", "The band gap is indirect, from Γ to the zone-boundary point k = (0.5, −0.5, 0). The least direct gap lies at the zone-boundary point k = (0, 0.5, −0.5). Here k is in the reciprocal axes of the conventional cell."], "on_the_method": {"known_error": "On compounds with a large volume per atom in our tests, it missed measured formation enthalpies by 0.06 eV per atom and volumes by 1.7% on average. Its competing phases and elements may have used any of our builds. Put on one zero, their energies agreed within 0.13 meV per atom in nine of ten, but about one magnetic run in fifty ended in another state."}}, "run_times": {"relaxation_and_ground_state": ["The learned potential PET-MAD, first guess at the structure, which DFT may not use (10 atoms): 10 s on 4 vCPUs (AMD EPYC).", "Our DFT code, r²SCAN+rVV10 single point, 2 runs (10 atoms, spin-polarised): 13 s (24 k-points) and 17 s (30 k-points) on 16 vCPUs (Intel Xeon).", "Our DFT code, r²SCAN+rVV10 single point (10 atoms, 16 k-points): 15 s on 4 vCPUs (Intel Xeon).", "Our DFT code, r²SCAN+rVV10 relaxation, 7 runs (10 atoms): from 5 s (16 k-points, 2 steps) to 2.0 min (30 k-points, 27 steps) on 16 vCPUs (Intel Xeon), summing to 3.9 min.", "Our DFT code, r²SCAN+rVV10 single point with band energies, 3 runs (10 atoms, 24 k-points): from 16 s (bands at 51 k-points) to 37 s (bands at 101 k-points) on 16 vCPUs (Intel Xeon), summing to 70 s.", "Our DFT code, r²SCAN+rVV10 single point with band energies (10 atoms, 24 k-points, bands at 15 k-points): 38 s on 4 vCPUs (Intel Xeon).", "Our DFT code, r²SCAN+rVV10+SOC single point with band energies (10 atoms, 16 k-points, bands at 12 k-points): 30 s on 16 vCPUs (Intel Xeon).", "Together these used 1.7 vCPU-hours."]}}